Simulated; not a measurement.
{"formula": "Pr3Sb5O12", "space_group": "I-43m", "property": "Bader charges", "method": {"name": "r²SCAN, with Bader's analysis of the density", "program": "our DFT code", "known_error": "In our tests on ten compounds of lanthanides with 4f in the core, our DFT code's charge on the lanthanide was 0.03 to 0.08 e higher than VASP's, and no other element's differed by more."}, "notes": ["A Bader charge is not an oxidation state: in a salt it's usually smaller, and in an alloy it also counts how the atoms share the space.", "Our own script averages the atoms' charges, and gives any maximum of the density on a bond between two like atoms of a non-metal or metalloid to those atoms.", "The values leave out spin–orbit coupling.", "The remaining notes are on the crystal's structure and ground state.", "Pr is calculated as trivalent, with its 4f electrons held in the core, so their moment and levels are left out. Its PAW file is pslibrary's, regenerated with an added f projector that was set by agreement with VASP.", "Pr's filled 4f level can really lie above the anions' bands, and narrow the gap greatly.", "The gap in r²SCAN is usually too narrow, unless a real 4f level lies inside it.", "The ground state's values with spin–orbit coupling are our DFT code's without it, plus the changes that VASP finds in r²SCAN, since our DFT code can't add it with our PAW files that hold 4f electrons in the core."], "values": {"mean_charges_e": {"Pr": 2.27, "Sb": 1.89, "O": -1.35}, "mean_basin_volumes_Å3": {"Pr": 17.1, "Sb": 22.9, "O": 14.7}}, "structure": {"cell": {"a": 11.112}, "sites": [["Pr", "12d", 0.25, 0.5, 0], ["Sb", "8c", 0.2476, 0.2476, 0.2476], ["Sb", "12e", 0.2797, 0, 0], ["O", "24g", 0.0971, 0.0971, 0.3897], ["O", "24g", 0.138, 0.138, 0.6671]], "relaxed_in": "r²SCAN", "starting_structure": "a measured one from the Crystallography Open Database"}, "ground_state": {"method": "r²SCAN", "program": "our DFT code", "energy_above_hull_meV_per_atom": 0, "magnetic_order_without_4f_moments": "none"}, "run_times": {"this_property": ["Our DFT code, r²SCAN single point with Bader charges (40 atoms, 4×4×4 k-mesh): 79 s on 4 vCPUs (AMD EPYC)."]}}